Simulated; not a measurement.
{"series": "Substitutes for S, and its vacancy, at the perfect screw dislocation (shuffle set) in ZnS", "what_changes": "the defect", "about": "These values are gathered from the members' own records, and the series may have further members that aren't given here. A pair of members is compared in the methods that have both. The methods disagree on it if two put it in opposite orders, each by more than any stated margin, and it's otherwise too close to tell if one is within that margin. Signs are counted likewise. A percentage is null where the mean size is within the margin. Agreement between methods doesn't show that they're right.", "quantities": [{"quantity": "the binding energy at the best place found, with the Fermi level at mid-gap unless a note says otherwise, in eV (positive for attraction)", "methods_and_checks": ["Plane-wave PAW DFT, on periodic arrays of dislocations 1 to 4 nm apart. r²SCAN relaxed the structures, and the other methods are single points. This kind of calculation missed its small check against measurements. In Si, r²SCAN binds neutral O 44% and neutral B 90% more strongly than measured, and neutral Au 53% more weakly, though measurements average over sites. A weaker check of sites, mostly against images of nitride alloys, passed with 9 of 10: in eight cases in GaN, AlN and diamond (four from one experiment) r²SCAN puts the solute on the observed side of the core, as its size alone would, and in GaN it picks the dislocation that gathers more Al, but not the one that gathers more Mg. Binding energies in other hosts, and the charge levels, are unchecked."], "members": [{"member": "vacancy", "note": "Its record lists doubts.", "r²SCAN": 1.38, "HSE06": 1.18, "dielectric-dependent r²SCAN hybrid": 1.35}, {"member": "N", "note": "Its charge is −1 at the core and −1 in the perfect crystal.", "r²SCAN": 0.25, "HSE06": 0.15, "dielectric-dependent r²SCAN hybrid": 0.23}, {"member": "O", "note": "Its record lists doubts.", "r²SCAN": 0.54, "HSE06": 0.34, "dielectric-dependent r²SCAN hybrid": 0.5}, {"member": "F", "note": "Its charge is +1 at the core and +1 in the perfect crystal. Its record lists doubts.", "r²SCAN": 1.07, "HSE06": 0.97, "dielectric-dependent r²SCAN hybrid": 1.08}, {"member": "P", "note": "Its charge is −1 at the core and −1 in the perfect crystal.", "r²SCAN": 0.15, "HSE06": 0.13, "dielectric-dependent r²SCAN hybrid": 0.15}, {"member": "Cl", "note": "Its charge is +1 at the core and +1 in the perfect crystal. Its record lists doubts.", "r²SCAN": 0.6, "HSE06": 0.44, "dielectric-dependent r²SCAN hybrid": 0.57}, {"member": "Zn", "note": "Its charge is +2 at the core and +2 in the perfect crystal. Its record lists doubts.", "r²SCAN": 1.91, "HSE06": 1.79, "dielectric-dependent r²SCAN hybrid": 1.99}, {"member": "As", "note": "Its charge is −1 at the core and −1 in the perfect crystal.", "r²SCAN": 0.24, "HSE06": 0.24, "dielectric-dependent r²SCAN hybrid": 0.24}, {"member": "Se", "r²SCAN": 0.1, "HSE06": 0.1, "dielectric-dependent r²SCAN hybrid": 0.1}, {"member": "Sb", "note": "Its charge is +1 at the core and −1 in the perfect crystal. Its record lists doubts.", "r²SCAN": 0.45, "HSE06": 0.64, "dielectric-dependent r²SCAN hybrid": 0.57}, {"member": "Te", "r²SCAN": 0.23, "HSE06": 0.24, "dielectric-dependent r²SCAN hybrid": 0.23}], "agreement": {"margin": 0.03, "all methods": {"on_each_member's_sign": {"agree": 11, "disagree": 0}, "on_each_pair's_order": {"agree": 48, "disagree": 2, "too_close_to_tell": 5}}, "HSE06 against r²SCAN": {"on_each_member's_sign": {"agree": 11, "disagree": 0}, "on_each_pair's_order": {"agree": 48, "disagree": 2, "too_close_to_tell": 5}, "mean_difference": -0.0636, "mean_absolute_difference_as_percent_of_the_mean_size": 15.9, "mean_absolute_difference_in_changes_between_members_as_percent_of_their_mean_size": 20.5}, "dielectric-dependent r²SCAN hybrid against r²SCAN": {"on_each_member's_sign": {"agree": 11, "disagree": 0}, "on_each_pair's_order": {"agree": 50, "disagree": 1, "too_close_to_tell": 4}, "mean_difference": 0.00818, "mean_absolute_difference_as_percent_of_the_mean_size": 4.8, "mean_absolute_difference_in_changes_between_members_as_percent_of_their_mean_size": 8.0}}}]}